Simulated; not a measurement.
{"formula": "Ca2HfSnN4", "space_group": "P2/m", "property": "surface energy and band edges", "of": {"face": "(1 1 1)", "termination": "2 N, with Ca2HfSn at 0.11 Å beneath it as cut"}, "method": {"name": "r²SCAN on a slab, with HSE06 for the band edges that are marked so", "program": "dft", "known_error": "In our tests on ten faces, ionisation energies were on average 0.4 eV off in HSE06 and 0.8 in r²SCAN, and up to 1.1 and 1.7 too low (MgO), and seven faces' affinities 0.3 and 0.4 eV off on average, and up to 0.9 and 1.2; the surface energy is untested."}, "notes": ["The band edges are the crystal's own, and leave out the face's states in the gap.", "The cut breaks 9.0 Ca–N (2.47 Å), 4.5 Hf–N (2.23 Å) and 4.5 Sn–N (2.24 Å) bonds per nm², for the two new faces together.", "The slab is bare and stoichiometric. A learned potential (PET-OMat) chose its cut and starting positions, from which r²SCAN relaxed it, with its middle held. A reconstruction may have been missed.", "The values leave out spin–orbit coupling.", "The remaining notes are on the crystal's structure and ground state.", "The gap in r²SCAN is typically 20 to 30% too narrow, by our tests."], "structure": {"cell": {"a": 5.728, "b": 3.281, "c": 5.915, "beta": 109.63}, "sites": [["Ca", "1a", 0, 0, 0], ["Ca", "1e", 0.5, 0.5, 0], ["Hf", "1f", 0, 0.5, 0.5], ["Sn", "1g", 0.5, 0, 0.5], ["N", "2m", 0.2302, 0, 0.719], ["N", "2n", 0.2607, 0.5, 0.2854]], "relaxed_in": "r²SCAN", "starting_structure": "a calculated one from the Alexandria database", "slab": {"atoms": 64, "thickness_A": 18.8, "surface_cell": {"a": 6.6, "b": 6.76, "gamma": 90.8}}}, "values": {"surface_energy_J_per_m2": 1.03, "ionisation_energy_eV": 3.79, "electron_affinity_eV": 2.2, "ionisation_energy_hse06_eV": 4.16, "electron_affinity_hse06_eV": 1.9, "gap_at_face_eV": 1.43, "empty_surface_states_below_conduction_bottom_eV": 0.15, "tensile_surface_stress_averaged_over_directions_N_per_m": 2.8, "outer_atoms_move_out_from_slab_middle_A": {"N": -0.06}}, "ground_state": {"method": "r²SCAN", "program": "dft", "energy_above_hull_meV_per_atom": 46, "magnetic_order": "none"}, "run_times": {"this_property": ["The learned potential PET-OMat, first guess at the structure, which DFT may not use (8 atoms): 15 s on 4 vCPUs (AMD EPYC).", "The learned potential PET-OMat, screening and relaxations of candidate slabs, 3 runs (at most 128 atoms): from 47 s (1 face) to 3.1 min (14 faces) on 16 vCPUs (AMD EPYC), summing to 5.3 min.", "r²SCAN single point, 7 runs (cell with vacuum): from 17 s (40 atoms, 21 k-points) to 1.8 min (88 atoms, 15 k-points) on 16 vCPUs, summing to 5.2 min.", "r²SCAN single point, 6 runs: from 8 s (8 atoms, 126 k-points) to 31 s (40 atoms, 4 k-points, cell with vacuum) on 4 vCPUs (Intel Xeon), summing to 2.1 min.", "r²SCAN relaxation in a fixed cell, 6 runs (cell with vacuum): from 10 s (24 atoms, 15 k-points, 5 steps) to 2.7 min (56 atoms, 6 k-points, 12 steps) on 16 vCPUs, summing to 6.6 min.", "r²SCAN single point with band energies, 3 runs (cell with vacuum): from 47 s (40 atoms, 21 k-points, bands at 28 k-points) to 1.8 min (64 atoms, 12 k-points, bands at 20 k-points) on 16 vCPUs, summing to 4.1 min.", "r²SCAN single point with band energies, 2 runs (8 atoms, bands at 1 k-point): 6 s (72 k-points) and 7 s (96 k-points) on 4 vCPUs (Intel Xeon).", "HSE06 single point with band energies (8 atoms, 96 k-points, bands at 2 k-points): 17 s on 16 vCPUs (AMD EPYC).", "HSE06 single point, 3 runs (cell with vacuum): from 64 s (40 atoms, 4 k-points) to 4.6 min (56 atoms, 6 k-points) on 16 vCPUs (Intel Xeon), summing to 7.4 min.", "Together these used 7.9 vCPU-hours.", "These runs were for 3 cuts of its faces together."]}}